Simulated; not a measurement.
{"formula": "Mg2CoF6", "space_group": "R3", "property": "electric field gradients and quadrupole couplings", "method": {"name": "r²SCAN+U (U = 2.3 eV on Co)", "program": "dft", "known_error": "In our tests on 74 crystals, none a known magnet or with a U, 83 quadrupole couplings lay typically 10% from the measured ones, but small ones can be far off, and in four salts with nearly degenerate d orbitals Fe's Mössbauer splittings were mostly 1.6 to 3 times too large."}, "notes": ["The gradients are for atoms at rest. Vzz is the tensor's principal value of largest size. A coupling is the size of eQVzz/h, for the isotope's tabulated quadrupole moment Q (Stone, IAEA, INDC(NDS)-0833, 2021). A site's number counts its element's sites in the structure's order.", "The gradients are those of the magnetic state, whose order, uneven filling of the orbitals or slight distortion can give a site a gradient or an asymmetry that the structure's symmetry forbids. Where it makes a site's atoms differ, the largest is given. An NQR line leaves out the hyperfine field of that order, which would split it.", "The remaining notes are on the crystal's structure and ground state.", "In our tests on five chlorides and bromides, the gap in r²SCAN with a U was up to 1.5 eV too narrow. We have tested no fluoride, whose gap may be several eV too narrow.", "r²SCAN+U can choose the wrong magnetic order, or give one to a crystal that really has none."], "caution": "The crystal's structure or ground state is in some doubt; see the notes after the results.", "structure": {"cell": {"a": 5.173, "c": 13.943}, "sites": [["Mg", "3a", 0, 0, 0], ["Mg", "3a", 0, 0, 0.198], ["Co", "3a", 0, 0, 0.5049], ["F", "9b", 0.0115, 0.3399, 0.5916], ["F", "9b", 0.0308, 0.6286, 0.7666]], "relaxed_in": "r²SCAN+U (U = 2.3 eV on Co)", "starting_structure": "a calculated one from the Alexandria database"}, "values": {"sites": {"Mg1": {"Vzz_1e21_V_per_m2": -0.25, "asymmetry": 0.0, "isotope": "25Mg", "quadrupole_coupling_size_MHz": 1.2, "highest_NQR_line_MHz": 0.361}, "Mg2": {"Vzz_1e21_V_per_m2": 0.48, "asymmetry": 0.0, "isotope": "25Mg", "quadrupole_coupling_size_MHz": 2.31, "highest_NQR_line_MHz": 0.692}, "Co": {"Vzz_1e21_V_per_m2": 9.54, "asymmetry": 0.0, "Vzz_axis": "along c", "isotope": "59Co", "quadrupole_coupling_size_MHz": 96.9, "highest_NQR_line_MHz": 20.8}, "F1": {"Vzz_1e21_V_per_m2": -5.75, "asymmetry": 0.5}, "F2": {"Vzz_1e21_V_per_m2": 6.31, "asymmetry": 0.79}}}, "ground_state": {"method": "r²SCAN+U", "program": "dft", "energy_above_hull_meV_per_atom": 85, "magnetic_order": "ferromagnetic", "kind_of_order_is_decided_in_this_method": false}, "notes_on_the_results": {"notes": ["By Löwdin's projections, Co's d orbitals hold 7.18 electrons, and dxy + dx²−y² − (dxz + dyz)/2 − dz² is +0.31, with z along the axis of Vzz. These counts move charge from anions to cations, so they compare only between sites with like neighbours, and to about 0.03 electron. A positive imbalance makes Vzz more positive, but uneven p orbitals, which aren't counted, often outweigh it.", "The remaining notes are on the crystal's structure and ground state.", "The magnetic order is undecided, since the lowest states are too close to rank with confidence.", "The electrons with a U may settle in several states, and this is the lowest that a search found in this cell."]}, "run_times": {"this_property": ["r²SCAN+U single point with electric field gradients (9 atoms, 8×8×8 k-mesh, spin-polarised): 21 s on 16 vCPUs (AMD EPYC).", "r²SCAN+U single point (9 atoms, 8×8×8 k-mesh, spin-polarised): 16 s on 16 vCPUs (AMD EPYC).", "Together these used 9.9 vCPU-minutes."]}}